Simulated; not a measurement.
{"formula": "CrRuIr2", "space_group": "P4/mmm", "property": "relaxed structure and formation energy", "method": {"name": "r²SCAN", "program": "dft", "known_error": "On magnetic metals in our tests, it missed measured formation enthalpies by 0.08 eV per atom and volumes by 2% on average. Its competing phases and elements may have used any of our builds. Put on one zero, their energies agreed within 0.13 meV per atom in nine of ten, but about one magnetic run in fifty ended in another state."}, "notes": ["A learned potential took the relaxation's first steps, and DFT finished it. No distortion of lower symmetry was looked for, except any that an order of spins or orbitals brings, so the crystal may be unstable against one.", "The values with spin–orbit coupling rest on a further run, with no atom moved and the spins started along c. All the others leave it out.", "The hull is built from a list of measured and predicted phases of these elements, in the same method. Most of those were relaxed by a learned potential and then loosely by DFT, which in a few left the potential's cell as it was.", "In our tests the cohesive energies of 22 transition metals missed by 0.4 eV per atom on average, and a compound carries its elements' errors in proportion.", "The states at the Fermi level are averaged over about 0.1 eV.", "The formation energy is relative to antiferromagnetic bcc Cr, hcp Ru and fcc Ir.", "Our list of phases has no other structure of this formula, so none was compared.", "r²SCAN puts the magnetic metals Cr, Fe and Co too low in energy beside many of their compounds, so one that has been made can seem unstable, most of all where that element is among its competing phases. In our tests, the formation energies of CoSb, Co₂P, Zr₂Co, HfCo₂, FeGe, FeSi and Cr₃Si lay about 0.1 to 0.2 eV per atom above measured ones, but those of Pt's alloys with Cr or Fe (CrPt₃, FePt, FePt₃ and Fe₃Pt) lay about as far below.", "The magnetic orders were compared without spin–orbit coupling, which is strong on Ru, and can change which is lowest.", "r²SCAN can give a metal moments that are too large, or that the real one lacks, and can choose the wrong order."], "values": {"formation_energy_eV_per_atom": -0.166, "energy_above_hull_meV_per_atom": 21, "cohesive_energy_eV_per_atom": 6.17, "band_gap_eV": 0.0, "states_at_fermi_level_per_eV_per_atom": 0.71, "unenhanced_sommerfeld_coefficient_mJ_per_K2_per_mol_of_atoms": 1.67, "density_g_per_cm3": 16.3, "volume_Å3_per_atom": 13.69, "magnetic_order": "ferrimagnetic", "kind_of_order_is_decided_in_this_method": true, "net_moment_μB_per_formula_unit": 0.87, "formation_energy_with_spin_orbit_eV_per_atom": -0.17, "band_gap_with_spin_orbit_eV": 0.0, "states_at_fermi_level_with_spin_orbit_per_eV_per_atom": 0.73, "dimensions_of_bonding": 3, "is_polar": false, "nearest_neighbours_Å": {"Cr–Ir": 2.68, "Ru–Ir": 2.68}, "neighbours": {"Cr": "8 Ir at 2.68 Å and 4 Ru at 2.69 Å [cuboctahedron]", "Ru": "8 Ir at 2.68 Å and 4 Cr at 2.69 Å [cuboctahedron]", "Ir": "4 Cr at 2.68 Å, 4 Ru at 2.68 Å and 4 Ir at 2.69 Å [cuboctahedron]"}, "shortest_distances_of_other_pairs_Å": {"Cr–Cr": 3.78, "Ru–Ru": 3.78}, "lowest_mixture_of_other_formulas": [{"formula": "CrIr3", "space_group": "Pm-3m", "share_of_atoms": 0.5, "formation_energy_eV_per_atom": -0.249, "structure_is_from": "the Materials Project"}, {"formula": "CrIr", "space_group": "Pmma", "share_of_atoms": 0.25, "formation_energy_eV_per_atom": -0.249, "structure_is_by_analogy": true}, {"formula": "Ru", "share_of_atoms": 0.25}], "energy_above_that_mixture_meV_per_atom": 21}, "structure": {"cell": {"a": 3.805, "c": 3.783}, "sites": [["Cr", "1a", 0, 0, 0], ["Ru", "1c", 0.5, 0.5, 0], ["Ir", "2e", 0, 0.5, 0.5]], "relaxed_in": "r²SCAN", "before_relaxation": {"source": "a calculated one from the Alexandria database", "space_group": "P4/mmm", "cell": {"a": 3.806, "c": 3.813}, "sites": [["Cr", "1a", 0, 0, 0], ["Ru", "1c", 0.5, 0.5, 0], ["Ir", "2e", 0, 0.5, 0.5]]}}, "run_times": {"relaxation_and_ground_state": ["The learned potential PET-OMat, first guess at the structure, which DFT may not use (4 atoms): 14 s on 4 vCPUs (AMD EPYC).", "r²SCAN single point, 2 runs (4 atoms, spin-polarised): 11 s (150 k-points) and 20 s (588 k-points, light settings) on 4 vCPUs (Intel Xeon).", "r²SCAN relaxation (4 atoms, 686 k-points, spin-polarised, 6 steps): 19 s on 4 vCPUs (Intel Xeon).", "r²SCAN relaxation, 2 runs (spin-polarised): 9 s (8 atoms, 7×7×7 k-mesh, 4 steps) and 32 s (4 atoms, 3,920 k-points, 5 steps) on 16 vCPUs (Intel Xeon).", "r²SCAN single point, 13 runs: from 9 s (4 atoms, 588 k-points, light settings) to 39 s (16 atoms, 196 k-points, spin-polarised, light settings) on 4 vCPUs (Intel Xeon), summing to 4.1 min.", "r²SCAN single point with band energies (4 atoms, 3,920 k-points, bands at 322 k-points, spin-polarised): 17 s on 16 vCPUs (Intel Xeon).", "r²SCAN single point with density of states (4 atoms, 2,662 k-points, spin-polarised): 38 s on 4 vCPUs (Intel Xeon).", "r²SCAN+SOC single point with density of states (4 atoms, 2,662 k-points): 34 s on 16 vCPUs (Intel Xeon).", "Together these used 48 vCPU-minutes."]}}